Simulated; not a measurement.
{"formula": "Sr4Ti3Nb2O15", "space_group": "R-3m", "property": "dielectric response", "method": {"name": "r²SCAN perturbation theory, at 0 K", "program": "dft", "known_error": "In our tests against measurements, in r²SCAN, electronic permittivities over 5, in transition metals' compounds, were typically 16% too high (12 crystals)."}, "notes": ["The indices and the reflectance, at normal incidence, hold well below the gap and above the vibrations, and the polarisability is by Clausius and Mossotti's relation. A single permittivity is a mean over directions, and the single index and the reflectance follow from the mean electronic permittivity. The principal indices are listed lowest first, and the birefringence is their spread.", "Tensors have x along a and y in the plane of a and b, and a Born tensor is that of the atom at its site's listed position, with a row for each direction of the field. An element's sites are numbered in the structure's order.", "The listed frequencies are harmonic, at Γ and transverse, with each degenerate set given once, and a negative one is imaginary. Stability away from Γ wasn't calculated.", "The remaining notes are on the crystal's structure and ground state.", "The gap in r²SCAN is typically 20 to 30% too narrow, by our tests."], "caution": "Some of these results are doubtful; see the notes after them.", "structure": {"cell": {"a": 5.551, "c": 34.091}, "sites": [["Sr", "6c", 0, 0, 0.0988], ["Sr", "6c", 0, 0, 0.3013], ["Ti", "3a", 0, 0, 0], ["Ti", "6c", 0, 0, 0.4], ["Nb", "6c", 0, 0, 0.2001], ["O", "9d", 0.5, 0, 0.5], ["O", "18h", 0.1634, 0.8366, 0.2357], ["O", "18h", 0.1666, 0.8334, 0.0331]], "relaxed_in": "r²SCAN", "starting_structure": "a calculated one from the Materials Project"}, "values": {"static_permittivity": null, "electronic_permittivity": 5.62, "ionic_permittivity": null, "refractive_index": 2.37, "principal_refractive_indices": [2.369, 2.369, 2.375], "birefringence": 0.006, "reflectance_below_the_gap": 0.165, "electronic_polarisability_Å3_per_formula_unit": 43.9, "static_permittivity_tensor": null, "electronic_permittivity_tensor": [[5.61, 0, 0], [0, 5.61, 0], [0, 0, 5.64]], "born_charges_e": [{"site": "Sr1", "mean": 2.49}, {"site": "Sr2", "mean": 2.49, "tensor": [[2.48, 0, 0], [0, 2.48, 0], [0, 0, 2.51]]}, {"site": "Ti1", "mean": 7.09, "tensor": [[7.11, 0, 0], [0, 7.11, 0], [0, 0, 7.07]]}, {"site": "Ti2", "mean": 7.35, "tensor": [[7.58, 0, 0], [0, 7.58, 0], [0, 0, 6.89]]}, {"site": "Nb", "mean": 8.98, "tensor": [[8.67, 0, 0], [0, 8.67, 0], [0, 0, 9.59]]}, {"site": "O1", "mean": -3.48, "tensor": [[-1.35, 0, 0], [0, -5.38, -2.53], [0, -2.46, -3.71]]}, {"site": "O2", "mean": -3.32, "tensor": [[-4.02, 1.18, -1.88], [1.18, -2.66, 1.09], [-1.85, 1.07, -3.29]]}, {"site": "O3", "mean": -3.22, "tensor": [[-3.84, 1.05, -1.47], [1.05, -2.63, 0.85], [-1.46, 0.84, -3.2]]}], "infrared_active_frequencies_cm-1": [-132, -129, 65, 103, 118, 137, 151, 158, 236, 237, 240, 330, 389, 394, 418, 438, 469, 497, 531, 533, 554, 824, 927], "permittivity_that_each_adds": null, "other_optical_frequencies_cm-1": [8, 67, 89, 90, 109, 129, 134, 165, 175, 204, 244, 245, 246, 328, 363, 368, 436, 442, 467, 473, 541, 801, 860], "highest_polar_longitudinal_frequency_cm-1": 933}, "ground_state": {"method": "r²SCAN", "program": "dft", "energy_above_hull_meV_per_atom": 31, "magnetic_order": "none"}, "notes_on_the_results": {"notes": ["The static permittivity is too unsure to count as a result. A vibration at Γ is imaginary, at 132i cm⁻¹, so in r²SCAN the crystal would distort, unless zero-point motion or heat holds it. The ions' response holds only at a minimum. Moving the atoms along the vibration at 132i cm⁻¹ would lower the space group to Cm or C2, or further, depending on how its components are combined. From the electrons and the real vibrations alone, the static permittivity would be 13.6 in the plane of a and b and 8.10 along c, with a mean of 11.8. That leaves out a polar vibration that came out imaginary or at zero, so a real crystal's value may be far higher for a field along that vibration's dipole.", "The lowest optical vibration's kinetic energy is 67% O, 20% Ti and 12% Nb, and the highest one's 98% O.", "By site, the lowest vibration's kinetic energy is 29% O3, 22% O2, 16% O1, 14% Ti2 and 12% Nb.", "The structure's symmetry forbids piezoelectricity."]}, "run_times": {"this_property": ["r²SCAN DFPT Γ-point phonons, permittivity and Born charges with their ground state (24 atoms, 50 k-points, further k-points of its own for the field's response): 70 s on 16 vCPUs (AMD EPYC)."]}}